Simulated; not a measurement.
{"formula": "SrAs2S4", "space_group": "P1", "property": "phonon spectrum", "method": {"name": "harmonic phonons by finite displacements in r²SCAN+rVV10", "program": "The DFT code for the forces and phonopy 4.13 for the dynamical matrices, with our own scripts for the force constants, their interpolation and the sums", "known_error": "In our tests of r²SCAN on insulators without moments, the highest optical frequency at Γ, without any longitudinal shift, was typically 1.3% from the measured one (91 crystals) and the entropy at 298 K 1.2% (62), with nine in ten within about 6 and 4%, but one soft polar mode was 30% too low. Those tests had phonopy's usual interpolation, and not this one, which hasn't been tested against measurement. It's least sure for the softest sound waves, which it can make too stiff or too soft, and so for the displacements, above all in layers, chains or molecules."}, "notes": ["The force constants are from frozen waves at 8 distinct wavevectors, on a superlattice that is at least 11 Å across. One further wave was calculated apart, and the interpolation doesn't use it.", "The LO–TO splitting is from Born charges and ε∞ found by perturbation theory with r²SCAN.", "The optical frequencies at Γ are without the shift of the longitudinal modes.", "The sums over the modes are given whether or not the crystal survives to each temperature, and leave out anharmonicity and thermal expansion.", "An instability between the calculated wavevectors could be missed, as could a weak one to a uniform strain.", "The Debye temperature is that of a Debye spectrum with the same mean frequency, and can lie far from the usual one, which rests on the sound waves.", "Wavevectors q are in the reciprocal axes of the conventional cell.", "The remaining notes are on the crystal's structure and ground state.", "The gap in r²SCAN+rVV10 is typically 20 to 30% too narrow, by our tests."], "caution": "The crystal's structure or ground state is in some doubt; see the notes after the results.", "values": {"has_imaginary_modes": false, "highest_frequency_cm-1": 432, "optical_frequencies_at_gamma_cm-1": [56, 81, 93, 101, 113, 115, 131, 167, 182, 191, 232, 256, 264, 272, 288, 332, 393, 414], "highest_longitudinal_frequency_at_gamma_cm-1": 431, "frequencies_at_zone_boundary_cm-1": {"q = (0, 0, 1/2)": [20, 24, 47, 70, 84, 101, 105, 117, 123, 135, 165, 178, 192, 227, 256, 266, 273, 291, 332, 402, 430], "q = (0, 1/2, 1/2)": [32, 54, 64, 75, 79, 98, 112, 119, 125, 139, 162, 176, 192, 235, 246, 268, 273, 289, 342, 401, 427], "q = (0, 1/2, 0)": [36, 47, 59, 75, 81, 88, 102, 111, 125, 145, 165, 178, 197, 236, 250, 266, 276, 287, 352, 391, 419], "q = (1/2, 1/2, 0)": [38, 59, 66, 81, 84, 92, 105, 119, 130, 142, 150, 180, 202, 214, 246, 273, 289, 306, 346, 390, 412], "q = (1/2, 0, 1/2)": [41, 62, 69, 82, 84, 90, 101, 126, 134, 145, 163, 175, 205, 222, 256, 268, 289, 299, 335, 396, 421], "q = (1/2, 0, 0)": [42, 56, 61, 76, 81, 86, 98, 124, 130, 143, 161, 178, 203, 224, 264, 272, 296, 299, 337, 387, 414], "q = (1/2, 1/2, 1/2)": [54, 64, 68, 75, 85, 94, 103, 121, 131, 147, 152, 175, 204, 216, 245, 272, 284, 303, 343, 398, 419]}, "dispersion_cm-1": {"(ζ, 0, 0)": {"ζ = 0": [0, 0, 0, 65, 83, 93, 101, 113, 127, 132, 169, 182, 193, 233, 260, 272, 288, 317, 332, 394, 415], "ζ = 1/8*": [12, 21, 33, 64, 84, 93, 101, 113, 129, 133, 167, 181, 195, 232, 260, 272, 289, 315, 333, 392, 415], "ζ = 1/4*": [25, 39, 56, 67, 82, 92, 100, 113, 130, 141, 162, 179, 199, 230, 261, 271, 291, 309, 334, 390, 414], "ζ = 3/8*": [36, 53, 60, 75, 81, 89, 99, 119, 130, 146, 159, 178, 202, 226, 263, 271, 294, 303, 336, 388, 414], "ζ = 1/2": [42, 56, 61, 76, 81, 86, 98, 124, 130, 143, 161, 178, 203, 224, 264, 272, 296, 299, 337, 387, 414]}, "(0, ζ, 0)": {"ζ = 0": [0, 0, 0, 78, 90, 93, 102, 113, 123, 136, 168, 188, 202, 236, 262, 270, 274, 289, 353, 393, 415], "ζ = 1/8": [10, 16, 29, 76, 89, 92, 102, 114, 121, 137, 167, 188, 201, 236, 262, 269, 275, 289, 352, 393, 415], "ζ = 1/4*": [23, 35, 56, 71, 86, 91, 99, 115, 121, 140, 165, 187, 198, 236, 259, 266, 275, 288, 352, 392, 417], "ζ = 3/8*": [32, 44, 61, 72, 84, 89, 100, 113, 124, 143, 165, 182, 197, 236, 253, 266, 276, 288, 352, 391, 418], "ζ = 1/2": [36, 47, 59, 75, 81, 88, 102, 111, 125, 145, 165, 178, 197, 236, 250, 266, 276, 287, 352, 391, 419]}, "(0, 0, ζ)": {"ζ = 0": [0, 0, 0, 58, 82, 95, 103, 113, 116, 132, 169, 184, 192, 232, 257, 268, 273, 292, 332, 399, 429], "ζ = 1/8*": [9, 11, 26, 58, 82, 95, 104, 113, 116, 132, 169, 184, 192, 231, 257, 267, 273, 292, 332, 400, 429], "ζ = 1/4*": [16, 19, 43, 62, 83, 97, 104, 113, 118, 133, 168, 181, 191, 230, 256, 267, 273, 292, 332, 401, 429], "ζ = 3/8*": [19, 23, 47, 68, 83, 100, 105, 115, 121, 135, 166, 179, 191, 228, 256, 266, 273, 292, 332, 402, 430], "ζ = 1/2": [20, 24, 47, 70, 84, 101, 105, 117, 123, 135, 165, 178, 192, 227, 256, 266, 273, 291, 332, 402, 430]}}, "density_of_states": {"bin_width_cm-1": 25, "percent_of_modes": [1, 6, 10, 12, 11, 7, 5, 7, 4, 5, 8, 8, 1, 5, 0, 4, 5, 1]}, "mean_frequency_cm-1": 186, "mean_frequency_by_element_cm-1": {"Sr": 105, "As": 162, "S": 218}, "debye_temperature_of_the_mean_frequency_K": 357, "widest_gap_cm-1": 33, "branch_groups": [{"branches": 13, "range_cm-1": [0, 205], "kinetic_energy_percent": {"S": 45, "As": 33, "Sr": 22}}, {"branches": 5, "range_cm-1": [214, 316], "kinetic_energy_percent": {"S": 79, "As": 19}}, {"branches": 1, "range_cm-1": [332, 354], "kinetic_energy_percent": {"S": 71, "As": 28}}, {"branches": 1, "range_cm-1": [387, 402], "kinetic_energy_percent": {"S": 76, "As": 24}}, {"branches": 1, "range_cm-1": [412, 432], "kinetic_energy_percent": {"S": 73, "As": 26}}], "zero_point_energy_meV_per_atom": 34.6, "vibrational_free_energy_meV_per_atom": {"50 K": 34, "100 K": 29, "200 K": 9, "298 K": -21, "600 K": -156, "1000 K": -394}, "vibrational_entropy_J_per_K_mol_atoms": {"50 K": 4.8, "100 K": 12.6, "200 K": 25.2, "298 K": 34.0, "600 K": 50.6, "1000 K": 63.2}, "isochoric_heat_capacity_J_per_K_mol_atoms": {"50 K": 7.9, "100 K": 14.8, "200 K": 20.9, "298 K": 22.9, "600 K": 24.4, "1000 K": 24.7}, "isochoric_specific_heat_at_298_K_J_per_g_K": 0.438, "mean_on_site_force_constant_N_per_m": {"Sr": 71, "As": 173, "S": 112}, "rms_displacement_along_one_axis_at_298_K_Å": {"Sr": 0.131, "As": 0.13, "S": 0.139}, "rms_displacement_along_one_axis_at_0_K_Å": {"Sr": 0.049, "As": 0.048, "S": 0.06}, "rms_displacement_by_axis_at_298_K_Å": {"Sr": {"a": 0.12, "b": 0.134, "c": 0.131}, "As": {"a": 0.118, "b": 0.119, "c": 0.15}, "S": {"a": 0.135, "b": 0.127, "c": 0.148}}}, "structure": {"cell": {"a": 5.603, "b": 5.899, "c": 5.853, "alpha": 102.33, "beta": 92.82, "gamma": 108.13}, "sites": [["Sr", "1a", 0, 0, 0], ["As", "1a", 0.427, 0.8436, 0.4466], ["As", "1a", 0.7703, 0.42, 0.2959], ["S", "1a", 0.0127, 0.8449, 0.4764], ["S", "1a", 0.3704, 0.435, 0.3946], ["S", "1a", 0.4677, 0.8957, 0.0878], ["S", "1a", 0.8062, 0.4319, 0.9321]], "relaxed_in": "r²SCAN+rVV10", "starting_structure": "a calculated one from the Materials Project"}, "ground_state": {"method": "r²SCAN+rVV10", "program": "dft", "energy_above_hull_meV_per_atom": 63, "magnetic_order": "none"}, "notes_on_the_results": {"notes": ["For the interpolation, each force constant, apart from the dipoles' part, which is summed by Ewald's method, is shared among its pair's periodic images, with weights that fall as the seventh power of their distance, and the shares are then adjusted to meet Born and Huang's conditions of rotational invariance and zero stress. That leaves the modes at the superlattice's own wavevectors as they were calculated.", "Calculated apart, the lowest mode is 10 cm⁻¹ at q = (0, 1/8, 0), where the interpolation gives 12.", "The zone's boundary is listed only where a wave doubles the cell. The softest mode there has 40% of its kinetic energy on As, 37% on S and 24% on Sr, and moves the atoms mostly along a.", "The dispersion's lines are in the reciprocal axes of the conventional cell, and run from Γ up to the wave that doubles the primitive cell. A point with * is interpolated, which is least sure for the lowest branches, and can make a real mode imaginary, or an imaginary one real. At ζ = 0 the longitudinal modes have their shift for that direction.", "The remaining notes are on the crystal's structure and ground state.", "The crystal's relaxation moved far from the starting structure."]}, "run_times": {"this_property": ["r²SCAN+rVV10 single point, 43 runs (7 atoms, 144 k-points): 19 to 37 s each on 4 vCPUs (AMD EPYC), summing to 17 min.", "r²SCAN+rVV10 single point, 169 runs: from 7 s (14 atoms, 72 k-points) to 96 s (56 atoms, 30 k-points) on 16 vCPUs (AMD EPYC), summing to 55 min.", "r²SCAN DFPT permittivity and Born charges with their ground state (7 atoms, 96 k-points, further k-points of its own for the field's response): 31 s on 16 vCPUs (AMD EPYC).", "phonopy, phonon spectrum and thermal properties from given force constants (7 atoms): 3 s on 4 vCPUs (AMD EPYC).", "phonopy, phonon spectrum and thermal properties from given force constants (7 atoms): 17 s on 1 vCPU (Intel Xeon).", "phonopy, phonon density of states from given force constants (7 atoms): 7 s on 1 vCPU (Intel Xeon).", "phonopy, phonon dispersion from given force constants (7 atoms): 1 s on 1 vCPU (Intel Xeon).", "Together these used 16 vCPU-hours."]}}